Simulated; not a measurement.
{"formula": "C15H21NO3", "space_group": "P2_1", "property": "relaxed structure and formation energy", "method": {"name": "r²SCAN+rVV10", "program": "dft", "known_error": "On molecular and organic crystals with hydrogen in our tests, none with a Hubbard U, it put 14 formation energies 0.1 eV per atom below their measured enthalpies, and made volumes 5% too small, on average. Its competing phases and elements may have used any of our builds. Put on one zero, their energies agreed within 0.13 meV per atom in nine of ten, but about one magnetic run in fifty ended in another state."}, "notes": ["The hull is built from a list of measured and predicted phases of these elements, in the same method. Most of those were relaxed by a learned potential and then loosely by DFT, which in a few left the potential's cell as it was.", "The formation energy leaves out zero-point energy, which matters with so much hydrogen.", "The cohesive energy is relative to free atoms, and not to free molecules.", "An organic compound can lie far above the hull and still keep, since its bonds change only over high barriers.", "The groups are judged by their atoms' distances, and leave out bonds to metals.", "A label such as C1 counts that element's sites, in the structure's order.", "The formation energy is relative to graphite, H₂ molecules, O₂ molecules and N₂ molecules.", "Our list of phases has no other structure of this formula, so none was compared.", "In a crystal of molecules, the gap in r²SCAN+rVV10 was typically 35 to 45% narrower than by G₀W₀ in our tests."], "structure": {"cell": {"a": 9.224, "b": 4.889, "c": 14.245, "beta": 95.91}, "sites": [["C", "2a", 0.0035, 0, 0.0915], ["C", "2a", 0.0168, 0.778, 0.2341], ["C", "2a", 0.027, 0.4317, 0.3644], ["C", "2a", 0.0996, 0.5808, 0.2997], ["C", "2a", 0.1035, 0.2505, 0.4262], ["C", "2a", 0.1462, 0.2175, 0.7757], ["C", "2a", 0.1609, 0.4713, 0.9184], ["C", "2a", 0.1893, 0.1848, 0.6761], ["C", "2a", 0.2491, 0.5489, 0.3], ["C", "2a", 0.2531, 0.217, 0.4255], ["C", "2a", 0.3264, 0.3696, 0.3625], ["C", "2a", 0.3787, 0.4132, 0.8427], ["C", "2a", 0.3783, 0.1453, 0.1263], ["C", "2a", 0.4482, 0.6483, 0.591], ["C", "2a", 0.4573, 0.6805, 0.8681], ["H", "2a", 0.0371, 0.1948, 0.1258], ["H", "2a", 0.0307, 0.9856, 0.264], ["H", "2a", 0.0423, -0.006, 0.0217], ["H", "2a", 0.0449, 0.1331, 0.4746], ["H", "2a", 0.1579, 0.368, 0.6343], ["H", "2a", 0.1652, 0.0199, 0.813], ["H", "2a", 0.1915, 0.291, 0.9627], ["H", "2a", 0.2085, 0.6506, 0.9558], ["H", "2a", 0.3053, 0.1476, 0.6742], ["H", "2a", 0.3065, 0.6613, 0.2497], ["H", "2a", 0.3093, 0.0729, 0.4741], ["H", "2a", 0.3214, 0.3366, 0.1078], ["H", "2a", 0.3353, 0.6693, 0.6057], ["H", "2a", 0.3396, -0.0086, 0.0739], ["H", "2a", 0.3445, 0.0795, 0.194], ["H", "2a", 0.4094, 0.2587, 0.8979], ["H", "2a", 0.4182, 0.3367, 0.7779], ["H", "2a", 0.4217, 0.8316, 0.8141], ["H", "2a", 0.4271, 0.7593, 0.9354], ["H", "2a", 0.4545, 0.6693, 0.515], ["H", "2a", 0.4903, 0.4466, 0.6138], ["O", "2a", 0.0717, 0.7791, 0.1445], ["O", "2a", 0.1202, 0.9495, 0.6315], ["O", "2a", 0.4736, 0.3595, 0.3573], ["N", "2a", 0.2202, 0.4446, 0.8274]], "relaxed_in": "r²SCAN+rVV10", "before_relaxation": {"source": "a measured one from the Crystallography Open Database", "space_group": "P2_1", "cell": {"a": 9.297, "b": 4.972, "c": 14.604, "beta": 96.14}, "sites": [["C", "2a", 0.005, 0, 0.096], ["C", "2a", 0.0184, 0.7876, 0.2368], ["C", "2a", 0.0297, 0.4495, 0.3648], ["C", "2a", 0.101, 0.5929, 0.3012], ["C", "2a", 0.1054, 0.2724, 0.4256], ["C", "2a", 0.1429, 0.2253, 0.7734], ["C", "2a", 0.1579, 0.4671, 0.9151], ["C", "2a", 0.1863, 0.1989, 0.6765], ["C", "2a", 0.2493, 0.5593, 0.3013], ["C", "2a", 0.2536, 0.2383, 0.4249], ["C", "2a", 0.3255, 0.3854, 0.363], ["C", "2a", 0.3752, 0.4145, 0.8415], ["C", "2a", 0.3839, 0.1434, 0.1245], ["C", "2a", 0.4487, 0.6661, 0.5919], ["C", "2a", 0.4526, 0.6763, 0.8677], ["H", "2a", 0.03, 0.1705, 0.1259], ["H", "2a", 0.032, 0.9683, 0.2631], ["H", "2a", 0.0399, 0.0027, 0.0358], ["H", "2a", 0.0566, 0.1758, 0.4672], ["H", "2a", 0.1584, 0.3603, 0.6417], ["H", "2a", 0.1611, 0.0555, 0.8068], ["H", "2a", 0.1831, 0.3063, 0.9509], ["H", "2a", 0.2014, 0.6198, 0.9489], ["H", "2a", 0.2905, 0.18, 0.6791], ["H", "2a", 0.2982, 0.6547, 0.2594], ["H", "2a", 0.304, 0.1184, 0.4654], ["H", "2a", 0.3385, 0.3121, 0.1073], ["H", "2a", 0.3491, 0.6723, 0.6037], ["H", "2a", 0.3545, 0.0107, 0.0785], ["H", "2a", 0.3554, 0.0867, 0.1827], ["H", "2a", 0.3985, 0.2839, 0.8902], ["H", "2a", 0.41, 0.3447, 0.7859], ["H", "2a", 0.4234, 0.8116, 0.8216], ["H", "2a", 0.4245, 0.7385, 0.9262], ["H", "2a", 0.4549, 0.69, 0.5273], ["H", "2a", 0.4894, 0.4952, 0.6111], ["O", "2a", 0.0742, 0.7866, 0.1495], ["O", "2a", 0.1174, 0.9685, 0.6308], ["O", "2a", 0.4731, 0.3756, 0.358], ["N", "2a", 0.2173, 0.4469, 0.826]]}}, "values": {"formation_energy_eV_per_atom": -0.191, "energy_above_hull_meV_per_atom": 184, "cohesive_energy_eV_per_atom": 4.64, "band_gap_eV": 3.38, "gap_is_direct": false, "least_direct_gap_eV": 3.4, "density_g_per_cm3": 1.37, "volume_Å3_per_atom": 7.99, "magnetic_order": "none", "covalent_groups_of_non_metals_per_formula_unit": {"C15H21NO3": 1}, "dimensions_of_bonding": 0, "is_polar": true, "nearest_neighbours_Å": {"C–H": 1.08, "C–O": 1.37, "C–C": 1.39, "C–N": 1.46}, "neighbours": {"C1 and C8": "2 H at 1.09 to 1.10 Å (109° apart), 1 O at 1.43 Å and 1 C at 1.51 to 1.52 Å (O–C–C 111°)", "C2": "1 H at 1.10 Å, 1 O at 1.42 Å and 2 C at 1.50 and 1.52 Å", "C3 and C11": "1 O at 1.37 Å and 2 C at 1.39 to 1.40 Å", "C4": "3 C (1 at 1.39, 1 at 1.40 and 1 at 1.50 Å)", "C5, C9 and C10": "1 H at 1.08 Å and 2 C at 1.39 Å (C–C–C 119 to 121°)", "C6": "1 H at 1.11 Å, 1 N at 1.46 Å and 2 C at 1.52 Å", "C7 and C12": "2 H at 1.09 to 1.11 Å (106 to 107° apart), 1 N at 1.46 Å and 1 C at 1.51 to 1.52 Å (N–C–C 113°)", "C13": "3 H at 1.09 Å and 1 C at 1.52 Å", "C14": "3 H (2 at 1.09 and 1 at 1.10 Å) and 1 O at 1.42 Å", "C15": "2 H at 1.09 and 1.10 Å (107° apart) and 2 C at 1.52 Å (C–C–C 111°)", "H1, H2, H3, H4, H5, H6, H7, H8, H9, H10, H11, H12, H13, H14, H15, H16, H17, H18, H19, H20 and H21": "1 C at 1.08 to 1.11 Å", "O1, O2 and O3": "2 C at 1.37 to 1.43 Å (107 to 117° apart)", "N": "3 C at 1.46 Å"}, "lowest_mixture_of_other_formulas": [{"formula": "CH4", "space_group": "I-43m", "share_of_atoms": 0.375, "formation_energy_eV_per_atom": -0.258, "structure_is_from": "the Materials Project"}, {"formula": "C", "share_of_atoms": 0.3}, {"formula": "NH3·H2O", "space_group": "Pbca", "share_of_atoms": 0.175, "formation_energy_eV_per_atom": -0.675}, {"formula": "H2O", "space_group": "R-3", "share_of_atoms": 0.15, "formation_energy_eV_per_atom": -1.067, "structure_is_from": "the Materials Project"}], "energy_above_that_mixture_meV_per_atom": 184}, "measured": ["Measured at 100 K: a = 9.297 Å, b = 4.972 Å, c = 14.604 Å and β = 96.14° (Fukunaga et al., Organic letters, 2012; COD 1508633). The relaxed volume is 4.8% smaller. In the measured cell, the relaxed fractional coordinates put every atom but H within 0.09 Å of its measured place, and every H within 0.24 Å. A measured place of H is often rough, above all where it was found with X-rays, which hardly see H and put it too near the atom that it is bonded to."], "notes_on_the_results": {"notes": ["DFT reaches this structure both by itself and after a learned potential has taken the relaxation's first steps. No distortion of lower symmetry was looked for, except any that an order of spins or orbitals brings, so the crystal may be unstable against one.", "The strongest bonds, judged by their lengths, form separate C₁₅H₂₁O₃N groups, and the shortest contact between those is H–H at 2.22 Å. Between atoms other than H it is C–O at 3.26 Å.", "No moments survive from a start with parallel spins.", "The band gap is indirect, from the zone-boundary point k = (0, 0.5, 0) to the zone-boundary point k = (0.5, 0, 0). The least direct gap lies at the zone-boundary point k = (0.5, 0, 0). Here k is in the reciprocal axes of the conventional cell."]}, "run_times": {"relaxation_and_ground_state": ["The learned potential PET-MAD, first guess at the structure, which DFT may not use (80 atoms): 43 s on 4 vCPUs (Intel Xeon).", "r²SCAN+rVV10 single point, 2 runs (80 atoms, 16 k-points, spin-polarised): 19 to 20 s each on 16 vCPUs (AMD EPYC).", "r²SCAN+rVV10 relaxation, 4 runs (80 atoms): from 26 s (12 k-points, 6 steps) to 43 s (16 k-points, 13 steps) on 16 vCPUs, summing to 2.2 min.", "r²SCAN+rVV10 single point with band energies, 2 runs (80 atoms, 16 k-points): 23 s (bands at 30 k-points) and 50 s (bands at 63 k-points) on 16 vCPUs (AMD EPYC).", "Together these used 67 vCPU-minutes."]}}